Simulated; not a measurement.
{"material": "amorphous SiO₂/largely crystalline HfO₂ with an oxide layer of 75% La and 25% Ga", "family": "dipole layers between amorphous silica and largely crystalline hafnia", "design": {"dopant": "La", "codopant": "Ga", "share": 25}, "added_cations_1e14_per_cm2": {"Ga": 1.81, "La": 5.44}, "method": "Learned potentials made this structure. NEP89 quenched the two films, and PET-MAD relaxed them, and then, with every mass set to 25 u, melted the middle of the stack at 5000 K, held it at 3200 K for 4.5 ps, cooled it to 1400 K in 9 ps and then to 100 K, and relaxed it. r²SCAN at 500 eV (PAW, Γ point, dipole correction) then relaxed it for up to 12 steps, towards 0.12 eV/Å. Atoms tagged 0 stayed where the potentials put them, and those tagged 2 moved as one body. The undoped stacks' and crystalline oxides' values were calculated beforehand in the DFT code, with the same PAW files. A threshold shift is the vacuum step of a blank, which is the same stack with a layer of HfO₂, less this stack's.", "check_against_measurements": "This method missed its check: for six elements, differences between mean shifts were 0.32 V off, where 0.25 was allowed and predicting no change gives 0.44. That supports a large change's direction, and not its size. The other quantities are unchecked. No measured shift was compared for Ga.", "limits": "There is no silicon channel, gate metal or fixed charge, and the layer was put at the interface by hand. The potentials have no explicit long-range electrostatics. PET-MAD's energies favour large dipoles more than r²SCAN's do, so it probably exaggerates differences between layers. The slab's free faces can set its gap. The melt's height is fixed by an assumed volume for each oxide, which the added thickness mostly repeats.", "note": "This is one small glass. Its step scatters from glass to glass by 0.6 to 1.2 V, depending on the layer, so only the mean of many is a prediction. A state's shares are as the DFT code divides it among the atoms, and another division would give other shares.", "zero_of_the_shifts": "The blank only adds HfO₂ to HfO₂, which should shift nothing, yet its vacuum step lies 0.26 ± 0.05 V from that of the stack with no layer, for an unknown cause. So the zero of these shifts is unsure by about that much, and those from the blank were mostly more negative than the measured ones.", "threshold_shift_of_all_cells_V": {"mean": -0.557, "standard_error": 0.062, "cells": 128, "mean_from_the_stack_with_no_layer": -0.292}, "r2SCAN": {"vacuum_step_hafnia_less_silica_eV": -1.057, "slab_gap_eV": 3.777, "highest_filled_state_shares": {"O": 0.95, "Si": 0.0, "Hf": 0.01, "La": 0.03, "Ga": 0.01}, "lowest_empty_state_shares": {"O": 0.46, "Si": 0.01, "Hf": 0.43, "La": 0.02, "Ga": 0.08}, "threshold_shift_V": -0.797, "largest_force_left_eV_per_angstrom": 0.07, "dopants": {"Ga": {"effective_coordination_number": 3.9, "oxygen_bond_angstrom": 1.845, "share_of_its_oxygens_on_Si": 0.62, "share_of_its_oxygens_on_Hf": 0.5}, "La": {"effective_coordination_number": 4.85, "oxygen_bond_angstrom": 2.385, "share_of_its_oxygens_on_Si": 0.62, "share_of_its_oxygens_on_Hf": 0.5}}, "Si_O_Si_bridges": 38, "oxygens_on_one_Si": 21, "O_O_bonds": 0}, "structure_from_the_learned_potentials": {"cell_angstrom": [10.5, 10.5, 29.0], "elements": "O O O O O O O O O O Si O O Si O Si O Si Si Si O O Si O Si Si O O O O O O O O O Si Si Si Si O O O O Si Si Si Si O O O O O O Si O Si Si Si O Si Si O O O Si O O O O O O O Hf O O Hf O O O Hf Hf O Hf O Hf Hf Hf Hf O Hf O O Hf O O O Hf Hf Hf O O O O O O O O O O O O Hf Hf O Hf Hf O O O Hf O O Hf O O O O O Hf O O O O O O Hf O O Hf O O O O Hf La O La O O O La Ga La O O O O La Ga O O O La O", "tags": "00000010100110011001011100111000000101111111001101010010101110101011111111121122221111221121212211222221111222121122121111112121212212212211222211111111111111111111", "positions_angstrom": [[5.554, 1.892, 6.091], [6.562, 4.452, 5.583], [10.26, 9.547, 7.528], [0.335, 1.472, 8.647], [4.855, 10.169, 7.455], [3.696, 0.195, 5.115], [1.596, 2.612, 16.284], [0.95, 10.071, 5.201], [2.144, 8.498, 11.904], [6.982, 8.707, 7.556], [5.445, 3.518, 6.385], [6.13, 3.294, 12.68], [4.141, 1.87, 11.677], [2.313, 3.588, 6.019], [0.058, 5.784, 7.794], [4.773, 6.505, 9.593], [3.598, 5.448, 9.557], [0.138, 5.9, 6.179], [1.889, 1.726, 8.251], [8.304, 8.139, 17.722], [4.656, 7.613, 8.36], [8.983, 6.907, 9.743], [5.461, 7.378, 12.535], [7.886, 3.496, 9.378], [2.177, 0.62, 5.575], [10.296, 10.442, 8.857], [10.484, 4.286, 12.894], [1.79, 0.548, 11.857], [9.441, 2.439, 11.168], [8.821, 9.131, 5.498], [3.919, 3.954, 5.927], [5.776, 3.847, 7.975], [0.394, 7.495, 5.83], [2.238, 0.575, 7.183], [6.264, 9.827, 5.315], [5.758, 1.873, 12.059], [7.304, 8.705, 5.943], [2.63, 1.746, 11.155], [10.353, 6.172, 9.366], [5.434, 6.064, 13.458], [8.752, 0.568, 9.411], [6.238, 5.776, 9.785], [4.643, 7.167, 11.125], [2.907, 8.299, 13.353], [7.601, 5.665, 6.025], [6.919, 4.729, 8.779], [8.207, 2.051, 10.125], [6.832, 1.544, 10.826], [7.612, 5.646, 7.647], [0.035, 4.739, 10.292], [9.173, 5.46, 5.578], [10.27, 9.361, 12.742], [2.057, 3.175, 7.566], [10.387, 9.056, 5.986], [0.336, 9.649, 10.154], [5.102, 0.3, 5.971], [10.34, 5.2, 14.268], [5.566, 8.991, 8.321], [1.123, 6.989, 9.886], [0.954, 9.644, 11.711], [0.058, 3.581, 11.424], [7.103, 7.134, 5.488], [10.299, 6.752, 13.896], [1.957, 2.213, 5.152], [2.217, 4.101, 16.076], [1.336, 4.87, 5.669], [6.039, 9.29, 9.816], [1.323, 4.412, 19.872], [2.793, 6.707, 13.651], [2.141, 9.204, 14.412], [2.781, 1.528, 9.563], [1.655, 3.076, 11.392], [0.146, 8.51, 14.888], [9.782, 8.985, 18.304], [8.033, 4.478, 19.803], [1.286, 7.193, 22.353], [6.766, 7.352, 18.14], [7.337, 3.968, 17.144], [8.285, 5.828, 23.829], [10.036, 4.528, 23.458], [4.788, 1.944, 22.356], [4.788, 5.825, 23.825], [9.912, 5.611, 19.766], [6.824, 1.59, 18.272], [1.21, 2.866, 18.526], [9.967, 0.064, 19.899], [6.534, 9.777, 23.455], [6.538, 4.532, 23.456], [9.975, 4.099, 18.074], [6.639, 0.161, 19.744], [6.534, 8.304, 22.063], [1.018, 6.933, 19.965], [1.285, 1.942, 22.357], [9.146, 6.572, 17.824], [1.284, 8.633, 23.878], [8.284, 0.575, 23.832], [4.691, 8.253, 17.644], [1.338, 8.218, 18.318], [10.034, 9.779, 23.456], [3.036, 3.054, 22.072], [10.036, 3.054, 22.07], [8.282, 8.634, 23.875], [4.789, 3.384, 23.882], [4.93, 9.613, 19.348], [1.318, 9.665, 19.864], [4.8, 6.973, 20.28], [4.91, 4.707, 19.324], [4.782, 0.575, 23.828], [10.036, 8.304, 22.066], [3.036, 8.306, 22.066], [2.876, 1.599, 18.278], [8.285, 7.192, 22.351], [3.102, 5.604, 19.659], [1.056, 4.955, 15.327], [4.785, 7.193, 22.351], [3.037, 4.528, 23.458], [1.129, 1.707, 20.194], [1.286, 5.824, 23.826], [4.766, 6.933, 16.184], [6.53, 6.022, 19.766], [7.897, 0.942, 15.393], [2.562, 4.378, 17.701], [9.045, 0.131, 16.718], [0.938, 7.697, 16.456], [8.286, 3.385, 23.882], [8.369, 6.903, 20.289], [10.033, 5.776, 21.87], [8.978, 4.71, 15.039], [8.286, 1.942, 22.358], [4.785, 1.553, 20.197], [1.285, 3.382, 23.885], [3.028, 0.526, 21.871], [2.843, 9.517, 17.846], [3.036, 5.777, 21.872], [10.031, 0.526, 21.872], [3.17, 0.215, 19.713], [4.785, 8.633, 23.879], [6.533, 0.527, 21.872], [8.311, 2.866, 18.677], [4.803, 1.934, 15.872], [1.282, 0.574, 23.83], [6.537, 5.777, 21.868], [6.538, 3.055, 22.068], [3.034, 9.78, 23.456], [2.88, 0.522, 15.935], [6.011, 0.781, 13.232], [4.879, 2.844, 17.964], [4.869, 9.619, 16.217], [8.252, 9.678, 20.309], [6.898, 8.086, 12.535], [2.292, 5.844, 11.294], [4.16, 6.01, 14.788], [6.612, 2.864, 14.81], [3.072, 7.058, 18.338], [9.866, 1.415, 18.157], [4.513, 8.581, 13.27], [8.391, 1.702, 20.296], [8.053, 8.742, 10.639], [8.808, 5.058, 16.806], [0.219, 10.367, 15.764], [3.597, 4.341, 15.262], [8.673, 8.524, 16.013], [6.49, 9.586, 14.67], [7.489, 9.654, 17.808]]}, "structure_after_r2SCAN": {"cell_angstrom": [10.5, 10.5, 29.0], "elements": "O O O O O O O O O O Si O O Si O Si O Si Si Si O O Si O Si Si O O O O O O O O O Si Si Si Si O O O O Si Si Si Si O O O O O O Si O Si Si Si O Si Si O O O Si O O O O O O O Hf O O Hf O O O Hf Hf O Hf O Hf Hf Hf Hf O Hf O O Hf O O O Hf Hf Hf O O O O O O O O O O O O Hf Hf O Hf Hf O O O Hf O O Hf O O O O O Hf O O O O O O Hf O O Hf O O O O Hf La O La O O O La Ga La O O O O La Ga O O O La O", "tags": "00000010100110011001011100111000000101111111001101010010101110101011111111121122221111221121212211222221111222121122121111112121212212212211222211111111111111111111", "positions_angstrom": [[5.554, 1.892, 6.091], [6.562, 4.452, 5.583], [10.26, 9.547, 7.528], [0.335, 1.472, 8.647], [4.855, 10.169, 7.455], [3.696, 0.195, 5.115], [1.229, 2.841, 16.077], [0.95, 10.071, 5.201], [2.063, 8.554, 11.842], [6.982, 8.707, 7.556], [5.445, 3.518, 6.385], [6.117, 3.471, 12.385], [4.06, 2.054, 11.626], [2.313, 3.588, 6.019], [0.058, 5.784, 7.794], [4.788, 6.519, 9.605], [3.628, 5.446, 9.553], [0.138, 5.9, 6.179], [1.889, 1.726, 8.251], [7.929, 8.436, 17.465], [4.656, 7.613, 8.36], [8.981, 6.974, 9.725], [5.383, 7.455, 12.58], [7.908, 3.5, 9.32], [2.177, 0.62, 5.575], [10.296, 10.442, 8.857], [10.335, 4.373, 12.806], [1.758, 0.616, 11.87], [9.377, 2.442, 11.141], [8.821, 9.131, 5.498], [3.919, 3.954, 5.927], [5.776, 3.847, 7.975], [0.394, 7.495, 5.83], [2.238, 0.575, 7.183], [6.264, 9.827, 5.315], [5.702, 2.018, 11.875], [7.304, 8.705, 5.943], [2.56, 1.817, 11.133], [10.328, 6.202, 9.348], [5.351, 6.154, 13.537], [8.748, 0.559, 9.393], [6.251, 5.782, 9.787], [4.638, 7.167, 11.142], [2.758, 8.338, 13.307], [7.601, 5.665, 6.025], [6.919, 4.729, 8.779], [8.18, 2.047, 10.061], [6.758, 1.57, 10.677], [7.612, 5.646, 7.647], [-0.049, 4.753, 10.224], [9.173, 5.46, 5.578], [10.146, 9.507, 12.61], [2.057, 3.175, 7.566], [10.387, 9.056, 5.986], [0.38, 9.657, 10.11], [5.102, 0.3, 5.971], [10.087, 5.383, 14.083], [5.566, 8.991, 8.321], [1.118, 6.98, 9.868], [0.917, 9.72, 11.664], [-0.045, 3.624, 11.368], [7.103, 7.134, 5.488], [10.052, 6.919, 13.643], [1.957, 2.213, 5.152], [1.895, 4.305, 15.9], [1.336, 4.87, 5.669], [6.031, 9.298, 9.816], [0.911, 4.658, 19.652], [2.658, 6.746, 13.578], [1.926, 9.233, 14.324], [2.763, 1.527, 9.563], [1.556, 3.122, 11.358], [-0.148, 8.658, 14.697], [9.392, 9.26, 18.074], [7.624, 4.73, 19.544], [0.871, 7.457, 22.108], [6.422, 7.696, 17.969], [6.952, 4.261, 16.877], [7.871, 6.092, 23.584], [9.621, 4.792, 23.213], [4.373, 2.208, 22.112], [4.373, 6.089, 23.581], [9.501, 5.872, 19.531], [6.394, 1.897, 18.052], [0.815, 3.111, 18.301], [9.559, 0.329, 19.672], [6.119, 10.041, 23.21], [6.124, 4.796, 23.211], [9.587, 4.366, 17.84], [6.219, 0.468, 19.504], [6.12, 8.568, 21.819], [0.587, 7.195, 19.763], [0.87, 2.206, 22.113], [8.744, 6.853, 17.594], [0.87, 8.897, 23.634], [7.869, 0.839, 23.588], [4.278, 8.43, 17.54], [0.932, 8.464, 18.136], [9.619, 10.043, 23.212], [2.622, 3.318, 21.827], [9.621, 3.318, 21.825], [7.868, 8.898, 23.631], [4.374, 3.648, 23.638], [4.548, 9.886, 19.136], [0.902, 9.931, 19.662], [4.411, 7.252, 20.006], [4.516, 4.943, 19.13], [4.368, 0.839, 23.583], [9.621, 8.568, 21.821], [2.621, 8.569, 21.821], [2.491, 1.841, 18.041], [7.87, 7.456, 22.106], [2.7, 5.815, 19.439], [0.804, 5.216, 15.15], [4.37, 7.457, 22.107], [2.622, 4.792, 23.214], [0.739, 1.962, 19.961], [0.872, 6.088, 23.582], [4.503, 6.953, 16.241], [6.136, 6.275, 19.53], [7.708, 1.312, 15.221], [2.198, 4.609, 17.519], [8.83, 0.395, 16.469], [0.564, 7.858, 16.296], [7.872, 3.649, 23.638], [7.965, 7.148, 20.063], [9.618, 6.04, 21.626], [8.707, 4.932, 14.835], [7.871, 2.206, 22.113], [4.372, 1.818, 19.963], [0.87, 3.646, 23.641], [2.614, 0.79, 21.627], [2.45, 9.743, 17.681], [2.621, 6.041, 21.627], [9.617, 0.79, 21.628], [2.769, 0.482, 19.483], [4.371, 8.897, 23.634], [6.118, 0.791, 21.627], [7.908, 3.128, 18.412], [4.551, 2.013, 15.626], [0.868, 0.838, 23.586], [6.123, 6.04, 21.624], [6.124, 3.319, 21.824], [2.62, 10.044, 23.212], [2.549, 0.694, 15.727], [5.906, 0.992, 13.102], [4.468, 3.135, 17.662], [4.429, 9.687, 16.034], [7.823, 9.951, 20.002], [6.79, 8.22, 12.602], [2.275, 5.813, 11.248], [3.98, 6.119, 14.773], [6.358, 3.139, 14.585], [2.625, 7.283, 18.152], [9.508, 1.689, 17.927], [4.366, 8.634, 13.258], [8.001, 1.982, 20.045], [8.032, 8.76, 10.701], [8.438, 5.344, 16.575], [-0.009, 10.555, 15.518], [3.343, 4.442, 15.177], [8.391, 8.764, 15.742], [6.185, 9.896, 14.674], [7.136, 9.968, 17.408]]}, "run_times": ["melt and quench of 2 cells with the learned potential PET-MAD, 64 runs (164 atoms): 2,234 to 7,259 s each on 4 vCPUs (AMD EPYC, Intel Xeon).", "r²SCAN relaxation, 128 runs (164 atoms): 120 to 1,363 s each on 16 vCPUs (AMD EPYC, Intel Xeon).", "HSE06 single point, 4 runs (164 atoms): 431 to 812 s each on 16 vCPUs (AMD EPYC, Intel Xeon)."]}